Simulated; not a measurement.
{"formula": "BaSrMn2O6", "space_group": "P6_3/mmc", "property": "magnetic ground state among collinear orders", "method": {"name": "r²SCAN+U (U = 1.7 eV on Mn)", "program": "dft", "known_error": "On oxides and halides with a U in our tests, it told rightly whether a magnet has a net moment or is an antiferromagnet in 158 of 184, missed measured ordered moments by 0.3 μB on average, and gave an order to 10 of 11 that really have none. Its competing phases and elements may have used one too. Put on one zero, their energies agreed within 0.13 meV per atom in nine of ten, but about one magnetic run in fifty ended in another state."}, "notes": ["The moments are spins alone, and a site's is that within a sphere whose radius is about 0.4 of its atom's shortest bond.", "In our tests on oxides, the gap in r²SCAN with a U missed measured ones by 0.5 eV on average, and was about as often too wide as too narrow."], "caution": "Some of these results are doubtful; see the notes after them.", "structure": {"cell": {"a": 5.566, "c": 9.108}, "sites": [["Ba", "2a", 0, 0, 0], ["Sr", "2c", "1/3", "2/3", 0.25], ["Mn", "4f", "1/3", "2/3", 0.6122], ["O", "6g", 0.5, 0, 0], ["O", "6h", 0.8146, 0.6292, 0.25]], "relaxed_in": "r²SCAN+U (U = 1.7 eV on Mn)", "starting_structure": "a calculated one from the Materials Project"}, "values": {"magnetic_order": "antiferromagnetic", "kind_of_order_is_decided_in_this_method": true, "net_moment_μB_per_formula_unit": 0.0, "site_moments_μB": {"Mn": [2.54, -2.54]}, "list_of_orders": [{"order": "the ground state's order (spins opposed in all of the Mn–Mn pairs at 2.51 Å and all at 3.82 Å)", "energy_meV_per_magnetic_atom": -59}, {"order": "spins opposed in none of the Mn–Mn pairs at 2.51 Å and all at 3.82 Å", "energy_meV_per_magnetic_atom": -57}, {"order": "spins opposed in all of the Mn–Mn pairs at 2.51 Å and 2/3 at 3.82 Å", "energy_meV_per_magnetic_atom": -43}, {"order": "spins opposed in none of the Mn–Mn pairs at 2.51 Å and 2/3 at 3.82 Å", "energy_meV_per_magnetic_atom": -40}, {"order": "parallel spins", "energy_meV_per_magnetic_atom": 0}]}, "ground_state": {"method": "r²SCAN+U", "program": "dft", "energy_above_hull_meV_per_atom": 2}, "notes_on_the_results": {"notes": ["By their coarse meshes of k-points, the list's energies can be several meV off.", "Spins are opposed in all of the Mn–Mn pairs at 2.51 Å. The spins form alternating (001) layers, 2.0 to 2.5 Å apart. The pairs that O bridges at over 140° are Mn–O–Mn at 3.81 Å (180°), all opposed.", "This is the lowest state found from ten collinear starts. The list's distances and energies, per Mn, are from rougher runs with fewer k-points, on the structure relaxed from parallel spins. With the two compared states relaxed and with the full k-points, this state lies 60 meV per Mn below parallel spins. The list leaves out further states, from −30 up."]}}